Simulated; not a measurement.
{"step": "AlH2(dmap)* → AlH2* + dmap*", "abbreviations": {"dmap": "1-dimethylamino-2-propoxide, C5H12NO"}, "face": "Cu(111)", "about": "Part of a network of reactions for the thermal atomic layer deposition of Cu on itself. The slab was cut from the crystal at rev-vdW-DF2's lattice (a = 3.608 Å), and is 6.2 Å thick, with its lowest 50% of atoms held. In rev-vdW-DF2's tests of this slab with Cl, CO and an adatom, a finer k-mesh than the energies' moved an energy of adsorption by up to 0.02 eV (1.4%), a wider cell (where the site was the same) by 0.03 eV (2.2%), and more held layers by 0.04 eV (3.0%), where the percentages are of those energies' mean size.", "method": "Plane-wave PAW DFT in our DFT code. rev-vdW-DF2 made the structures and vibrations, from starts that learned potentials proposed, and r²SCAN+rVV10, optB88-vdW and RPBE are single points on those structures. optB88-vdW is close kin to rev-vdW-DF2, so their agreement shows little, and RPBE has no dispersion, so it binds large fragments too weakly. A star marks what is adsorbed. Each fragment is alone in its cell on a clean face, where a film that grows is crowded and rough. Energies are electronic, with no zero-point energy unless they say so. The slab is Cu64, with its lowest 32 atoms held, in a cell of 0.90 nm² by 25 Å, with a dipole correction. Its k-mesh is 2×2 shifted for structures and 4×4 shifted for energies, which are extrapolated from a Gaussian smearing of 0.2 eV. Each energy had a search for lower electronic states. rev-vdW-DF2's also tested for a magnet, and the other methods have spin only where it found one. Wavenumbers are with the slab held still, so by the reduced mass the stretch of a bond to one of its atoms is too low, by up to about half where that atom is much the lighter. Reactants and products are each at their lowest found, and apart, from runs that aren't among those timed here. Free molecules and solids were relaxed in rev-vdW-DF2 too, in cells and meshes of their own, and each method has one cutoff for them and the slab. Atoms count as bonded within 1.22 times the sum of their covalent radii plus 0.1 Å, and hollows of different stacking aren't told apart.", "search": "The learned potential PET-MAD began 64 scans, and refined the lowest. Another learned potential climbed from 32 copies of the lowest tops. DFT tried 3 of the lowest paths, and a lower one may exist. Moves between sites and conformers are taken to be faster than the step. One calculator jumped between all these structures, which is the likely cause of any warning on its trajectory's energy.", "known_errors": ["Against 15 barriers of small molecules on Ru, Rh, Ir and NiAl, derived from measurements (three are those of functionals that match molecular beams, one of them RPBE), the mean absolute error was 0.41 eV (46% of the mean size) in rev-vdW-DF2, 0.50 (55%) in r²SCAN+rVV10, 0.35 (39%) in optB88-vdW and 0.16 (18%) in RPBE. On average rev-vdW-DF2 put the 7 from the gas 0.56 eV (77%) too low, the 5 splittings on the surface 0.29 eV (31%) too low and the 3 recombinations 0.28 eV (22%) too high. In rev-vdW-DF2, 29 differences between them of over 0.2 eV (0.87 on average) were 58% off, and 86% had the right sign. So rev-vdW-DF2 missed our pass mark (0.2 eV and 25%, with differences under 50% off and 85% right in sign). RPBE met it. Trends between faces are barely tested. No measured case had a halogen, a precursor or a large ligand, or was on Mo or a silicide.", "In all 26 whole reactions that were checked against tabulated enthalpies (of metal halides, carbonyls and RuO₄), all four methods put the way from the gaseous precursor to the film too far uphill, by a mean 1.6 to 1.9 eV a molecule (47% to 57% of the mean size). Their spread doesn't show this error, and how it's shared among the steps is unknown.", "A random 162 steps were searched again on PET-MAD alone, about three times as hard and from another seed. In rev-vdW-DF2 its top was over 0.1 eV lower (about 14% of a typical barrier) in 24, and that much higher in 11. Only 10 of the lower ones were converged saddles that lead to the products, and those were at most 0.5 eV lower.", "As a test of the program alone, VASP made r²SCAN+rVV10 single points on the same structures for 1099 steps of smaller fragments without spin. Its barriers differed from our DFT code's by a mean 0.004 eV (0.6% of their mean size), and by at most 0.03."], "outcome": "On the lowest proposed path DFT couldn't converge this step's saddle, so the barrier is only an estimate, which may be too high or too low. The top is no stationary point: DFT relaxed it with its reacting coordinates held where PET-MAD's path was highest, and with springs on any other bond within the adsorbate that was about to part. Its distances from the slab were held too, as a first relaxation slid away from that point or was otherwise unsound. ", "reaction_energy_eV": {"rev-vdW-DF2": 1.3, "r²SCAN+rVV10": 1.14, "optB88-vdW": 1.27, "RPBE": 1.97, "range": "0.83 eV, 58% of their mean size (0.16 eV without RPBE)", "signs": "agree"}, "in_rev-vdW-DF2": {"apart": {"AlH2(dmap)*": "Al to 3 Cu; H to 1 Cu (×2)", "AlH2*": "Al to 3 Cu; H to 1 Cu", "dmap*": "O to 3 Cu; N to 1 Cu"}, "at_the_top": {"bonds_to_the_slab_Å": {"Al1–Cu(s)": [2.3, 2.37, 2.47], "H21–Cu(s)": [1.7, 1.77, 1.79], "H22–Cu(s)": [1.8]}, "own_bonds_Å": {"C2–C6": 1.53, "Al1–O8": 1.99, "C6–O8": 1.41, "C6–C9": 1.53, "C9–N12": 1.47, "N12–C13": 1.46, "N12–C17": 1.46, "Al1–H21": 1.9, "Al1–H22": 1.73}, "bader_charge_e": 0.16, "bader_charges_e": {"Al1": 1.89, "C2": 0.02, "C6": 0.56, "O8": -1.27, "C9": 0.32, "N12": -0.94, "C13": 0.31, "C17": 0.32}, "work_function_eV": {"clean": 5.02, "with_it": 4.17}, "d_band_centre_of_the_bonded_atoms_when_clean_eV": -2.44, "largest_move_of_a_slab_atom_Å": 0.23, "wavenumbers_cm-1": "15 25 52 80 101 106 107 149 188 223 245 259 273 283 319 333 366 382 450 455 500 519 552 795 816 850 893 928 988 1011 1023 1060 1064 1076 1118 1129 1140 1182 1233 1255 1290 1313 1341 1355 1374 1375 1401 1407 1414 1423 1429 1434 1440 1446 2787 2795 2812 2870 2911 2918 2923 2926 2988 2989 2991 3025"}}, "notes": ["Past the top further bonds part, to give AlH* + dmap* + H*, so the path doesn't end at the equation's products, and any backward rate follows only from detailed balance.", "No barrier was sought between the gas and its adsorbed state."], "run_times": ["a search for a fragment's poses with the learned potential PET-MAD (86 atoms): 720 s on 16 vCPUs (AMD EPYC).", "a search for a step's saddles with the learned potential PET-MAD (86 atoms): 3,640 s on 16 vCPUs (AMD EPYC).", "rev-vdW-DF2 search for a saddle and its ends in our DFT code, with the learned potential PET-MAD choosing the steps (86 atoms): 5,520 s on 16 vCPUs (Intel Xeon).", "rev-vdW-DF2 relaxation of a slab in our DFT code (64 atoms): 33 s on 16 vCPUs (AMD EPYC).", "rev-vdW-DF2 single point on a slab in our DFT code, with a search for lower electronic states, 3 runs (64 to 86 atoms): 22 to 1,390 s each on 16 vCPUs (AMD EPYC, Intel Xeon).", "r²SCAN+rVV10 single point on a slab in our DFT code, with a search for lower electronic states, 2 runs (64 to 86 atoms): 210 to 589 s each on 16 vCPUs (AMD EPYC, Intel Xeon).", "optB88-vdW single point on a slab in our DFT code, with a search for lower electronic states, 2 runs (64 to 86 atoms): 73 to 98 s each on 16 vCPUs (AMD EPYC, Intel Xeon).", "RPBE single point on a slab in our DFT code, with a search for lower electronic states, 2 runs (64 to 86 atoms): 50 to 112 s each on 16 vCPUs (AMD EPYC, Intel Xeon).", "searches for saddles and their ends with a learned potential, and not DFT (86 atoms): 33 s on one shared H100.", "rev-vdW-DF2 relaxation of a held top in our DFT code, with the learned potential PET-MAD choosing the steps (86 atoms): 59 s on 16 vCPUs (AMD EPYC).", "rev-vdW-DF2 force constants of an adsorbate by finite differences in our DFT code, 4 runs (86 atoms): 390 to 2,859 s each on 16 vCPUs (AMD EPYC, Intel Xeon)."]}